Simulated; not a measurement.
{"formula": "LiAl(NH2)4", "space_group": "P2_1/c", "property": "point defect", "of": {"defect": "Cr on Li's site"}, "method": {"name": "r²SCAN+rVV10 supercell at one k-point, searched from several starting structures in PBEsol, corrected for its size, and set against HSE06's band edges", "program": "VASP 6.6.1, with our DFT code for the band edges and the permittivity, and pydefect 0.10.1 for the correction", "known_error": "Twenty-nine levels of Ti to Cu, nearly all in tetrahedral semiconductors, were 0.2 eV from measured ones on average, but both in gaps of over 3.5 eV were 0.8 too high; formation energies were 0.5 eV off for Schottky and Frenkel pairs, nearly all in halides, and a like calculation of neutral oxygen vacancies was 0.8 eV off."}, "notes": ["Charges from +3 to −1 were calculated, in a supercell of 112 atoms whose images lie 10.1 Å apart. There, at one mean-value k-point, away from Γ, VASP relaxed 27 defect structures with PBEsol, and then, with r²SCAN+rVV10, the best at each charge that the defect held. A relaxation stops, often at its first step in the second functional, once it is predicted to gain under 4 meV more in the first or 8 meV in the second, and that gain is counted. One that runs out of steps may have up to 50 meV left. The size correction (after Kumagai and Oba) uses a static permittivity of 3.7 to 4.4 by axis.", "Only the nearest neighbours are listed, so longer bonds may be left out.", "The remaining notes are on the crystal's structure and ground state.", "The gap in r²SCAN+rVV10 is typically 20 to 30% too narrow, by our tests."], "caution": "Some of these results are doubtful; see the notes after them.", "values": {"stable_charges": null, "transition_levels": null, "formation_energy_with_fermi_level_at_valence_band_top_eV": null, "formation_energy_with_fermi_level_in_mid_gap_eV": null}, "structure": {"cell": {"a": 7.173, "b": 7.07, "c": 11.601, "beta": 126.99}, "sites": [["Li", "4e", 0.1507, 0.0384, 0.3772], ["Al", "4e", 0.3631, 0.7373, 0.3569], ["N", "4e", 0.2063, 0.5404, 0.2252], ["N", "4e", 0.2578, 0.7409, 0.969], ["N", "4e", 0.2618, 0.5381, 0.75], ["N", "4e", 0.3113, 0.2382, 0.017], ["H", "4e", 0.1023, 0.6953, 0.4274], ["H", "4e", 0.1421, 0.5592, 0.6422], ["H", "4e", 0.2088, 0.5474, 0.1385], ["H", "4e", 0.2368, 0.2498, 0.5686], ["H", "4e", 0.2461, 0.115, 0.9605], ["H", "4e", 0.2525, 0.0942, 0.7633], ["H", "4e", 0.3657, 0.7203, 0.5742], ["H", "4e", 0.3913, 0.038, 0.2605]], "relaxed_in": "r²SCAN+rVV10", "starting_structure": "a calculated one from the Open Quantum Materials Database"}, "ground_state": {"method": "r²SCAN+rVV10", "program": "our DFT code", "energy_above_hull_meV_per_atom": 0, "magnetic_order": "none"}, "notes_on_the_results": {"notes": ["The band edges are HSE06's, by our DFT code, 5.0 eV apart. Aligned by the mean electrostatic potential, HSE06's valence-band top lies 0.69 eV below r²SCAN+rVV10's, and its conduction-band bottom 0.38 eV above r²SCAN+rVV10's, whose gap is 3.94 eV with the supercell's settings. Unless it is said below, a deep level stays put while those edges move, so its depth changes by that edge's shift.", "The defect's levels aren't settled, since at a charge of +2 a run didn't finish or didn't settle, and at a charge of +3 the whole cell rearranged. Started from the same rearrangement, the perfect supercell gains nothing that matters in PBEsol, so the rearrangement is the defect's own, and reaches too far for this cell.", "The study goes on without counting those runs of the defect, so none of the numbers below is settled. That leaves no calculated state at a charge of +3, though one there may be stable. It may lie far lower, so any formation energy below may be far too high, and any charge beyond those that were calculated is a guess. As the Fermi level rises through the gap, the defect's charge goes from +2 to +1, then 0. (+2/+1) lies 1.60 eV above the valence-band top and 3.41 eV below the conduction-band bottom. (+1/0) lies 3.57 eV above the valence-band top and 1.44 eV below the conduction-band bottom.", "At a charge of +2, with three unpaired electrons and 93% of the atoms' spin on one Cr, it has 5 N at 2.04 to 2.11 Å and 2 H at 2.50 to 2.59 Å, where Li had 4 N at 2.05 to 2.15 Å and 3 H at 2.43 to 2.50 Å (of which 1 H is now 2.71 Å away), and lies 0.5 Å off the site, and 2 H atoms have moved 1.1 to 1.3 Å off their sites. At a charge of +1, with four unpaired electrons and 95% of the atoms' spin on one Cr, it has 4 N at 2.08 to 2.12 Å and 2 H at 2.57 Å, where Li had 4 N at 2.05 to 2.15 Å and 3 H at 2.43 to 2.50 Å (of which 1 H is now 2.68 Å away), and 4 H atoms have moved 0.7 to 0.9 Å off their sites. At a charge of 0, with five unpaired electrons and 94% of the atoms' spin on one Cr, it has 4 N at 2.12 to 2.41 Å and 1 H at 2.59 Å, where Li had 4 N at 2.05 to 2.15 Å and 3 H at 2.43 to 2.50 Å (of which 2 H are now 2.70 to 2.74 Å away), and lies 0.5 Å off the site, and 2 H atoms have moved 0.7 to 0.8 Å off their sites.", "Formation energy, not settled: 1.55 eV with the Fermi level in mid-gap (−2.55 eV at the valence-band top and 2.62 eV at the conduction-band bottom), with chemical potentials, counted from the elements at 0 K, of −0.84 eV for Cr and −1.01 eV for Li, in equilibrium with N₂ gas at 1000 K and 1 bar, solid AlN from the Materials Project, solid LiNH₂ from the Materials Project and solid CrN from the Materials Project. By these energies the crystal can't form from H₂ and N₂ at 1000 K and 1 bar (−0.71 eV for H and −1.03 eV for N), so the growth that needs the least of those gases is taken, whether or not it is the best. Where the energy is below zero, the defect would form until it had moved the Fermi level.", "At a charge of +2 the defect can capture an electron from the conduction-band bottom, which frees 3.41 eV. Its luminescence isn't settled, since its levels aren't, so these numbers are only for information. The atoms then move, by 6.3 amu^½ Å in mass-weighted distance, and give 0.62 eV to phonons, so the emission peaks at 2.79 eV. Of that relaxation, 0.27 eV is the correction for the cell's size, mostly for the ions' polarisation beyond it. The motion and its forces are only those within the cell. By the forces that set off that motion, the phonons' mean energy is 98 meV, and so the Huang–Rhys factor is 6.3. That makes the band 0.58 eV wide at half its height in the cold, and 0.59 eV at 300 K. The two states' parabolas cross 3.1 eV up, which is the classical barrier to capture without light. Any error in HSE06's gap passes into these energies.", "At a charge of +3 and +2 at least one starting structure didn't settle, or rearranged the whole cell, and is left out. Where Cr has a partly filled d or f shell, its levels are less sure, since r²SCAN misplaces such a shell.", "The remaining notes are on the crystal's structure and ground state.", "Learned potentials relaxed some other structures of this formula and put them higher, and DFT didn't calculate them, so one may still be lower."]}, "run_times": {"this_property": ["Our DFT code, r²SCAN single point, 2 runs (56 atoms): 7 s (96 k-points) and 12 s (24 k-points) on 16 vCPUs.", "Our DFT code, r²SCAN single point with band energies, 3 runs (56 atoms): from 5 s (24 k-points, bands at 5 k-points) to 14 s (48 k-points, bands at 4 k-points) on 16 vCPUs, summing to 28 s.", "Our DFT code, HSE06 single point (56 atoms, 12 k-points): 1.9 min on 16 vCPUs (Intel Xeon).", "Our DFT code, r²SCAN DFPT Γ-point phonons, permittivity and Born charges with their ground state (56 atoms, 24 k-points, further k-points of its own for the field's response): 1.9 min on 16 vCPUs (Intel Xeon).", "pydefect, finite-size charge corrections, 27 runs: 1 to 4 s each on 4 vCPUs, summing to 64 s.", "Its runs, timed or not, include those on the perfect crystal, and any on an element, but not those behind its hull of competing phases."]}}